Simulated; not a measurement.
{"formula": "Cd2Re2O7", "space_group": "Fd-3m", "property": "sound speeds, the Debye temperature, and rough estimates of the thermal conductivity", "method": {"name": "Christoffel's equation for sound, starting from the crystal as relaxed in r²SCAN+D3", "program": "dft", "run_in": "r²SCAN+D3", "by_quantity": ["Debye temperature, longitudinal speed of sound, transverse speed of sound: r²SCAN+D3, from the elastic constants"], "in_general": "The elastic constants, from strained cells in the ground state's own method, give the speeds and the Debye temperature. Cahill's model gives the conductivity of a glass, and Slack's formula a rough one for the crystal, with no scattering calculated and the anharmonicity guessed from Poisson's ratio. In our test on 51 measured crystals, with r²SCAN's elastic constants, Slack's was typically off by a factor of 2.6, either way. The ground state's own program gives the stresses. Our own scripts fit the elastic constants to them, and apply the published formulas.", "caveats": ["The ground state's runs didn't search the filling of the open d or f shell, so a state of lower energy, perhaps with a gap, may have been missed."]}, "structure": {"origin_choice": 2, "cell": {"a": 10.205}, "sites": [["Cd", "16c", 0, 0, 0], ["Re", "16d", 0.5, 0.5, 0.5], ["O", "8a", 0.125, 0.125, 0.125], ["O", "48f", 0.4312, 0.125, 0.125]], "relaxed_in": "r²SCAN+D3", "starting_structure": "a measured one from the Crystallography Open Database"}, "values": {"longitudinal_sound_speed_of_a_polycrystal_in_km/s": 5.84, "shear_sound_speed_of_a_polycrystal_in_km/s": 3.19, "Debye_mean_of_the_sound_speeds_in_km/s": 3.55, "highest_sound_speed_in_any_direction_in_km/s": 5.95, "lowest_sound_speed_in_any_direction_in_km/s": 2.98, "acoustic_impedance_of_a_polycrystal_in_MRayl": 51.8, "Debye_temperature_from_the_elastic_constants_in_K": 461, "least_lattice_thermal_conductivity_at_300_K_by_Cahill's_model_in_W/(m_K)": 1.11, "lattice_thermal_conductivity_at_300_K_by_Slack's_formula_in_W/(m_K)": null}, "notes_on_the_results": {"notes": ["Sound, from the elastic constants by the DFT code's r²SCAN+D3: in a polycrystal 5.84 km/s lengthwise and 3.19 in shear, from a bulk modulus of 182 GPa, a shear modulus of 90.2 GPa and a density of 8.86 g/cm³. Its acoustic impedance is 51.8 MRayl.", "The three waves' speeds in km/s are 5.69, 3.34 and 3.34 along a. Over all directions they range from 2.98 to 5.95.", "Debye temperature: 461 K, from a mean speed of 3.55 km/s, which is over the single crystal's directions and weights the slowest waves most.", "Cahill's model gives 1.11 W/(m K) at 300 K for the conductivity that its lattice would have as a glass, which is roughly the least that it could have.", "In r²SCAN+D3 it is a metal, whose electrons carry and scatter heat, so Slack's estimate is left out."]}, "run_times": {"this_calculation": ["r²SCAN+D3 relaxation in a fixed cell for the elastic constants, 5 runs (44 atoms, 7×7×7 k-mesh, spin-polarised): from 4.2 min (3 steps) to 74 min (11 steps) on 16 vCPUs, summing to 3.8 h."]}}